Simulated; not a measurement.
{"formula": "SiC", "space_group": "F-43m", "property": "point defect", "of": {"defect": "interstitial Pd"}, "method": {"name": "HSE06 supercell at one k-point, with the atoms relaxed from where r²SCAN left them after a search in PBEsol, and corrected for its size, with r²SCAN's changes of energy in a larger supercell of 144 atoms", "program": "VASP 6.6.1, with our DFT code for the band gap and the permittivities, and pydefect 0.10.1 for the correction", "known_error": "Twelve levels of V to Ni in five semiconductors, none an oxide or halide, lay 0.2 eV too near the valence band on average and up to 0.75; those tests had no larger supercell, no relaxation in the hybrid and no 4d or 5d guest. This method failed a later check on impurities of many sorts, though it would have passed without the cases in Ge. It missed 11 of 52 measured levels, and we allowed at most a fifth. With each missed one put at a band edge, it was off by 17% of the gap on average, and a guess of mid-gap by 24%. That leaves out 54 more, which it hadn't settled or hadn't been run for. Of the 33 in hosts other than Ge it missed 2, and was off by 9%, against that guess's 24%."}, "notes": ["Each charge's spin was chosen at a k-point that splits degenerate levels, and in PBEsol unless another came close there, so a higher one may be the true one. Only its likeliest places were calculated, so a lower one may have been missed. Only the nearest neighbours are listed, so longer bonds may be left out.", "The remaining notes are on the crystal's structure and ground state.", "The gap in r²SCAN is typically 20 to 30% too narrow, by our tests."], "values": {"host_band_gap_eV": 2.23, "stable_charges": [2, 1, 0], "further_charges_may_be_stable": true, "transition_levels": [{"charges": "+2/+1", "above_valence_band_eV": 0.13, "below_conduction_band_eV": 2.1}, {"charges": "+1/0", "above_valence_band_eV": 0.93, "below_conduction_band_eV": 1.3}], "capture_of_a_carrier": {"charge_before": 1, "captures": "electron", "zero_phonon_line_eV": 1.3, "relaxation_energy_eV": 0.52, "mean_phonon_energy_meV": 59, "huang_rhys_factor": null, "classical_barrier_to_nonradiative_capture_eV": 0.3, "emission_peak_if_radiative_eV": 0.79, "emission_width_at_300_K_eV": 0.46}}, "structure": {"cell": {"a": 4.356}, "sites": [["Si", "4a", 0, 0, 0], ["C", "4c", 0.25, 0.25, 0.25]], "relaxed_in": "r²SCAN", "starting_structure": "a measured one from the Crystallography Open Database"}, "ground_state": {"method": "r²SCAN", "program": "our DFT code", "energy_above_hull_meV_per_atom": 0, "magnetic_order": "none"}, "notes_on_the_results": {"notes": ["Charges from +4 to 0 were calculated, in a supercell of 72 atoms whose images lie 9.7 Å apart. There, at one mean-value k-point, away from Γ, VASP relaxed 18 defect structures with PBEsol, and then, with r²SCAN, the best at each charge that the defect held. A relaxation stops, often at its first step in the second functional, once it is predicted to gain under 4 meV more in the first or 8 meV in the second, and that gain is counted. One that runs out of steps may have up to 50 meV left. The size correction (after Kumagai and Oba) uses a static permittivity of 9.8.", "VASP then relaxed the perfect cell and five of the defect's structures in HSE06, on the same lattice. The perfect cell's atoms hardly moved. The valence-band top is the perfect cell's highest level, moved by r²SCAN's step from its k-point to the true top, and the gap of 2.2 eV is HSE06's by our DFT code.", "With r²SCAN, VASP also relaxed the states that are stable or nearly so in a larger supercell, of 144 atoms whose images lie 12.7 Å apart, and corrected them likewise. That changed their energies by −0.03 eV at +2, −0.05 eV at +1 and −0.02 eV at 0. HSE06 wasn't run in that cell, and its energies at those charges are given the same changes.", "As the Fermi level rises through the gap, the defect's charge goes from +2 to +1, then 0. (+2/+1) lies 0.13 eV above the valence-band top and 2.10 eV below the conduction-band bottom. (+1/0) lies 0.93 eV above the valence-band top and 1.30 eV below the conduction-band bottom. No negative state was found to be stable in the gap.", "Counting from the valence-band top, the study from r²SCAN's energies, in the same gap, has (+2/+1) at 0.35 eV; (+1/0) at 1.13 eV.", "At a charge of +2, it has 4 C at 1.93 to 2.23 Å and 3 Si at 2.17 to 2.32 Å. At a charge of +1, with one unpaired electron and 63% of the atoms' spin on one C and one Pd, it has 4 C at 1.97 to 2.22 Å and 3 Si at 2.15 to 2.32 Å. At a charge of 0, it has 4 C at 2.07 Å and 6 Si at 2.31 Å.", "The defect's own relaxation in HSE06 gained 0.04 eV at +4, 0.04 eV at +3, 0.01 eV at +2, 0.01 eV at +1 and 0.01 eV at 0.", "At a charge of +1 the defect can capture an electron from the conduction-band bottom, which frees 1.30 eV. The atoms then move, by 4.8 amu^½ Å in mass-weighted distance, and give 0.52 eV to phonons, so the emission peaks at 0.79 eV. Of that relaxation, 0.11 eV is the correction for the cell's size, mostly for the ions' polarisation beyond it. The motion and its forces are only those within the cell. By the forces that set off that motion, the phonons' mean energy is 59 meV, and so the Huang–Rhys factor is 8.7. That makes the band 0.41 eV wide at half its height in the cold, and 0.46 eV at 300 K. The two states' parabolas cross 0.30 eV up, which is the classical barrier to capture without light. Any error in HSE06's gap passes into these energies. Stiff modes rule the phonons' mean energy, and far softer ones the atoms' motion, so that Huang–Rhys factor can't be trusted. This isn't the light of a transition within Pd's own d or f shells, which wasn't calculated. In our one test, HSE06 put the emission of C in GaN 0.6 eV too low.", "Where Pd has a partly filled d or f shell, its levels are less sure, since its starting structures and spins come from semilocal functionals, and a hybrid too can misplace such a shell. No run was made at a negative charge, since the search stops where PBEsol shows no level of the defect's own for more electrons, so such a state isn't ruled out. That near the valence-band top, and at so high a charge, (+2/+1) may not lie in the gap at all, given the error of the correction for the cell's size.", "The functionals r²SCAN, HSE06 and DD-RSH-CAM agree that this defect can turn positive (a donor level), and that it is stable at a charge of +2, +1 and 0. A level counts here however deep it is, and needn't dope the crystal. Further charges may be stable in each. Of the levels that can be compared, (+2/+1) differs most: r²SCAN, HSE06 and DD-RSH-CAM put it 16%, 6% and 10% of the way up their gaps, and differ by 10% of the gap. These results aren't independent: each hybrid starts from r²SCAN's structures and spins and tries no other charge, and r²SCAN takes HSE06's band edges.", "Across a series of dopants between the atoms in this crystal, r²SCAN, HSE06 and DD-RSH-CAM agree on the trend of the levels that all three give as values. Among 9 dopants, 35 pairs of those levels have the same charges and lie at least 5% of the gap apart in some functional, and all three put 35 of these pairs in the same order. That leaves out any level that one of them doesn't settle, on which they may agree less. On whether a dopant can turn positive, negative, both or neither anywhere in the gap, they agree for 9 of the 9 whose stable charges all three give."]}, "run_times": {"this_property": ["Our DFT code, r²SCAN single point (2 atoms, 432 k-points): 3 s on 4 vCPUs (AMD EPYC).", "Our DFT code, HSE06 single point with band energies (2 atoms, 432 k-points, bands at 1 k-point): 4 s on 16 vCPUs (AMD EPYC).", "Our DFT code, r²SCAN single point with band energies (2 atoms, 10×10×10 k-mesh, bands at 4 k-points): 3 s on 4 vCPUs (AMD EPYC).", "Our DFT code, r²SCAN DFPT Γ-point phonons, permittivity and Born charges with their ground state (2 atoms, 432 k-points, further k-points of its own for the field's response): 5 s on 4 vCPUs (AMD EPYC).", "pydefect, finite-size charge corrections, 26 runs: 1 to 4 s each on 4 vCPUs (AMD EPYC), summing to 59 s.", "Its runs, timed or not, include those on the perfect crystal, and the semilocal search for the defect's structures."]}}